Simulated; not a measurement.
{"formula": "Pr2TiO5", "space_group": "Pnma", "property": "lattice thermal conductivity", "of": {"temperature_K": 300}, "method": {"name": "the phonons' Boltzmann equation with three-phonon, four-phonon and isotope scattering, and wave-like tunnelling between branches, on forces from r²SCAN", "program": "Our DFT code, phono3py 4.13 and FourPhonon 1.3, with our own scripts for the force constants", "known_error": "In our test of r²SCAN near 300 K on 44 crystals that are bonded in three dimensions, it lay typically 13% above single crystals' measured values and 50% above polycrystals', and one in ten was off by a factor of 2."}, "notes": ["The crystal is taken as perfectly ordered, and any mixing of its elements on one kind of site, as in a solid solution, would usually lower the conductivity, and greatly if their masses differ widely.", "The conductivity is a mean over directions, for the perfect lattice as it is at 0 K, whether or not that survives to this temperature.", "The force constants were fitted to the forces in 46 randomly displaced supercells, with Born charges found by perturbation theory in our DFT code with r²SCAN.", "The strongest bonds set the cubic forces' share, which says little of a loosely held atom.", "The carriers' medians are weighted by the heat that each mode carries, and that of the free path needn't be the product of the other two. These medians follow whichever modes still carry the heat, so more scattering can raise them.", "The carriers' speed along a direction is only its part that way, and the figures that name no direction are of the mean.", "Branches are counted from the lowest at each wavevector.", "The phonons' mesh has 165 wavevectors, and a listed mode's share of the heat is that of all its equivalent wavevectors together. The modes nearest Γ also stand for the longer waves that the mesh misses, so their shares, and those of the lowest frequencies, depend on the mesh.", "Tunnelling between branches is in the conductivity, and is left out of the shares of the heat and of the medians.", "The 4f levels of Pr, which scatter phonons and hold heat in a real crystal, are left out.", "An element's sites are numbered in the order in which the structure lists them.", "Wavevectors q are in the reciprocal axes of the conventional cell.", "Our tests of these vibrations against measurement had no crystal with a partly filled 4f shell in the core.", "The remaining notes are on the crystal's structure and ground state.", "Pr is calculated as trivalent, with its 4f electrons held in the core, so their moment and levels are left out. Its PAW file is pslibrary's, regenerated with an added f projector that was set by agreement with VASP.", "Pr's filled 4f level can really lie above the anions' bands, and narrow the gap greatly.", "The gap in r²SCAN is usually too narrow, unless a real 4f level lies inside it."], "values": {"conductivity_W_per_m_K": 4.7, "conductivity_by_axis_W_per_m_K": {"a": 3.7, "b": 7.4, "c": 3.1}, "isotopically_pure_conductivity_W_per_m_K": 4.7, "conductivity_in_100_nm_grains_W_per_m_K": 3.1, "conductivity_by_axis_within_one_100_nm_grain_W_per_m_K": {"a": 2.4, "b": 5.0, "c": 2.0}, "frequency_below_which_heat_is_carried_in_100_nm_grains_cm-1": {"50%": 74, "90%": 263}, "percent_of_heat_by_the_lowest_three_branches_in_100_nm_grains": 47, "lattice_thermal_diffusivity_mm2_per_s": 2.2, "isochoric_heat_capacity_MJ_per_m3_K": 2.16, "heat_carriers": {"median_free_path_nm": 38, "median_speed_km_per_s": 2.9, "median_lifetime_ps": 12, "percent_of_heat_capacity_that_carries_half_the_heat": 0.64}, "heat_carriers_along_the_best_direction": {"median_speed_km_per_s": 2.6, "median_lifetime_ps": 9.7, "percent_of_heat_capacity_that_carries_half_the_heat": 0.6}, "heat_carriers_along_the_worst_direction": {"median_speed_km_per_s": 2.6, "median_lifetime_ps": 23, "percent_of_heat_capacity_that_carries_half_the_heat": 0.1}, "frequency_below_which_heat_is_carried_cm-1": {"50%": 52, "90%": 170}, "percent_of_heat_by_frequency_cm-1": {"0 to 50": 48, "50 to 100": 31, "100 to 150": 9, "150 to 200": 4, "200 to 250": 2, "250 to 300": 1, "300 to 350": 1, "over 350": 4}, "percent_of_heat_by_branch": {"1": 20, "2": 31, "3": 14, "4": 3, "5": 3, "6": 3, "7 to 96": 27}, "modes_that_carry_the_most_heat": [{"branch": 2, "at": "q = (0, 1/11, 0)", "equivalent_wavevectors": 2, "frequency_cm-1": 29, "speed_km_per_s": 3.6, "lifetime_ps": 130, "percent_of_heat": 7.2}, {"branch": 2, "at": "q = (0, 0, 1/3)", "equivalent_wavevectors": 2, "frequency_cm-1": 35, "speed_km_per_s": 3.4, "lifetime_ps": 79, "percent_of_heat": 5.3}, {"branch": 3, "at": "q = (1/5, 0, 0)", "equivalent_wavevectors": 2, "frequency_cm-1": 34, "speed_km_per_s": 5.4, "lifetime_ps": 58, "percent_of_heat": 5.2}, {"branch": 2, "at": "q = (1/5, 1/11, 0)", "equivalent_wavevectors": 4, "frequency_cm-1": 34, "speed_km_per_s": 3.4, "lifetime_ps": 53, "percent_of_heat": 4.3}, {"branch": 2, "at": "q = (1/5, 0, 1/3)", "equivalent_wavevectors": 4, "frequency_cm-1": 40, "speed_km_per_s": 3.2, "lifetime_ps": 33, "percent_of_heat": 3.0}, {"branch": 1, "at": "q = (1/5, 1/11, 0)", "equivalent_wavevectors": 4, "frequency_cm-1": 31, "speed_km_per_s": 3.0, "lifetime_ps": 39, "percent_of_heat": 2.6}, {"branch": 1, "at": "q = (0, 1/11, 0)", "equivalent_wavevectors": 2, "frequency_cm-1": 28, "speed_km_per_s": 3.6, "lifetime_ps": 44, "percent_of_heat": 2.5}, {"branch": 3, "at": "q = (0, 1/11, 0)", "equivalent_wavevectors": 2, "frequency_cm-1": 49, "speed_km_per_s": 6.0, "lifetime_ps": 14, "percent_of_heat": 2.2}], "heat_capacity_weighted_anharmonic_linewidth_percent_of_frequency": 2.8, "cubic_forces_at_classical_thermal_displacements_percent_of_harmonic": 14, "four_phonon_percent_of_heat_carrying_phonons_scattering": 6, "tunnelling_percent_of_conductivity": 11}, "structure": {"cell": {"a": 10.866, "b": 3.878, "c": 11.531}, "sites": [["Pr", "4c", 0.1031, 0.25, 0.2186], ["Pr", "4c", 0.138, 0.25, 0.5562], ["Ti", "4c", 0.1852, 0.25, 0.8744], ["O", "4c", 0.0264, 0.25, 0.8392], ["O", "4c", 0.2229, 0.25, 0.0338], ["O", "4c", 0.2641, 0.25, 0.3772], ["O", "4c", 0.2695, 0.25, 0.7299], ["O", "4c", 0.4907, 0.25, 0.1036]], "relaxed_in": "r²SCAN", "starting_structure": "a calculated one from the Materials Project"}, "ground_state": {"method": "r²SCAN", "program": "our DFT code", "energy_above_hull_meV_per_atom": 0, "magnetic_order_without_4f_moments": "none"}, "notes_on_the_results": {"notes": ["The conductivity would be 6% higher without four-phonon scattering, and 2% lower in the relaxation-time approximation.", "Our own correction for the longest sound waves, which phono3py's mesh samples poorly, gives 16% of the conductivity.", "The grains' walls are taken to scatter every phonon. The conductivity in grains includes 0.52 W/(m K) of tunnelling, which was calculated again with the walls' scattering added to the modes' widths. The values by axis within one grain include tunnelling.", "Tunnelling isn't calculated again for the mean values without four-phonon scattering and with one isotope of each element, but is held at 0.52 W/(m K).", "By the fitted force constants, the lowest optical mode at Γ is 61 cm⁻¹, with 67% of its kinetic energy on Pr (35% on Pr1 and 32% on Pr2) and 26% on O (18% on O1); and the lowest mode of the waves that double the cell, at q = (0, 0, 1/2), is 43 cm⁻¹, moving the atoms mostly along a, with 68% of its kinetic energy on Pr (37% on Pr1 and 31% on Pr2), 20% on O and 12% on Ti. A mode can be low because its atoms are heavy, so these shares needn't show which atom is held most loosely.", "A separate calculation of its harmonic spectrum, by frozen waves, found no imaginary mode at its own wavevectors."]}, "run_times": {"this_property": ["Drawing of randomly displaced supercells: 2 s on 4 vCPUs (Intel Xeon).", "Our DFT code, r²SCAN single point, 50 runs: from 12 s (160 atoms, 1 k-point) to 83 s (160 atoms, 2×2×2 k-mesh) on 16 vCPUs (AMD EPYC), summing to 24 min.", "Our DFT code, r²SCAN DFPT permittivity and Born charges with their ground state (32 atoms, 20 k-points, 80-point k-mesh for the field's response in a reduced basis): 5.0 min on 16 vCPUs (AMD EPYC).", "phono3py and FourPhonon, phonon Boltzmann transport with three-phonon scattering and randomly sampled four-phonon processes, after a fit of force constants to given forces (32 atoms, 165 three-phonon q-points): 9.4 min on 16 vCPUs (AMD EPYC).", "Together these used 10 vCPU-hours."]}}